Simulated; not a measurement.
{"formula": "CaSnO3", "space_group": "P2_1/c", "property": "relaxed structure and formation energy", "method": {"name": "r²SCAN", "program": "dft", "known_error": "On oxides and halides in our tests, it missed measured formation enthalpies by 0.07 eV per atom and volumes by 1% on average. Its competing phases and elements may have used any of our builds. Put on one zero, their energies agreed within 0.13 meV per atom in nine of ten, but about one magnetic run in fifty ended in another state."}, "notes": ["A learned potential took the relaxation's first steps, and DFT finished it. No distortion of lower symmetry was looked for, except any that an order of spins or orbitals brings, so the crystal may be unstable against one.", "The values with spin–orbit coupling rest on a further run, with no atom moved. All the others leave it out.", "The hull is built from a list of measured and predicted phases of these elements, in the same method. Most of those were relaxed by a learned potential and then loosely by DFT, which in a few left the potential's cell as it was.", "A label such as O1 counts that element's sites, in the structure's order.", "The formation energy is relative to fcc Ca, grey Sn and O₂ molecules.", "The gap in r²SCAN is typically 20 to 30% too narrow, by our tests."], "structure": {"cell": {"a": 6.433, "b": 5.499, "c": 7.324, "beta": 95.78}, "sites": [["Ca", "4e", 0.1122, 0.2317, 0.1638], ["Sn", "4e", 0.406, 0.7376, 0.0757], ["O", "4e", 0.1118, 0.68, 0.6114], ["O", "4e", 0.3054, 0.0868, 0.4498], ["O", "4e", 0.4322, 0.5606, 0.3319]], "relaxed_in": "r²SCAN", "before_relaxation": {"source": "a calculated one from the Alexandria database", "space_group": "P2_1/c", "cell": {"a": 6.484, "b": 5.61, "c": 7.406, "beta": 95.34}, "sites": [["Ca", "4e", 0.1121, 0.2259, 0.1633], ["Sn", "4e", 0.4061, 0.7366, 0.0758], ["O", "4e", 0.1107, 0.6782, 0.6123], ["O", "4e", 0.304, 0.0872, 0.4515], ["O", "4e", 0.431, 0.5602, 0.3325]]}}, "values": {"formation_energy_eV_per_atom": -2.447, "energy_above_hull_meV_per_atom": 52, "cohesive_energy_eV_per_atom": 5.22, "band_gap_eV": 3.27, "gap_is_direct": false, "least_direct_gap_eV": 3.32, "density_g_per_cm3": 5.33, "volume_Å3_per_atom": 12.89, "magnetic_order": "none", "formation_energy_with_spin_orbit_eV_per_atom": -2.443, "band_gap_with_spin_orbit_eV": 3.27, "least_direct_gap_with_spin_orbit_eV": 3.32, "dimensions_of_bonding": 3, "is_polar": false, "nearest_neighbours_Å": {"Sn–O": 1.99, "Ca–O": 2.3}, "neighbours": {"Ca": "6 O (5 at 2.30 to 2.46 and 1 at 2.92 Å) [1 more O at 3.08 Å]", "Sn": "6 O at 1.99 to 2.13 Å [SnO₆ octahedron, angles 76 to 102°]", "O1": "1 Sn at 1.99 Å and 3 Ca (1 at 2.30, 1 at 2.35 and 1 at 2.37 Å)", "O2": "2 Sn at 2.06 and 2.08 Å (98° apart) and 2 Ca at 2.32 and 2.46 Å", "O3": "3 Sn (1 at 2.11, 1 at 2.12 and 1 at 2.13 Å) and 1 Ca at 2.92 Å"}, "shortest_distances_of_other_pairs_Å": {"Sn–Sn": 3.13, "Ca–Ca": 3.41, "Ca–Sn": 3.41}, "lowest_mixture_of_other_formulas": [{"formula": "Ca2Sn3O8", "space_group": "C2/m", "share_of_atoms": 0.65, "formation_energy_eV_per_atom": -2.338, "structure_is_from": "the Materials Project"}, {"formula": "Ca2SnO4", "space_group": "Pbam", "share_of_atoms": 0.35, "formation_energy_eV_per_atom": -2.732, "structure_is_from": "the Materials Project"}], "energy_above_that_mixture_meV_per_atom": 28}, "measured": ["Measured on CaSnO3 (orthorhombic perovskite, Pnma): band gap 4.4 eV.", "Measured on CaSnO3 (Pnma): band gap 4.4 eV (powder, diffuse reflectance).", "Measured on CaSnO3 (perovskite type, Pnma): density 5.572 g/cm³ (X-ray cell volume).", "Measured on CaSnO3 (Pm-3m): volume 10.97 Å³/atom (diffraction)."], "notes_on_the_results": {"notes": ["Through its 6 O, Ca shares edges with 3 Ca and 2 Sn, and corners with 2 Ca (Ca–O–Ca 94°) and 6 Sn. Through its 6 O, Sn shares edges with 2 Ca and 2 Sn, and corners with 6 Ca and 4 Sn (Sn–O–Sn 120 to 131°).", "The crystal lies 52 meV per atom above another structure of this formula, a measured one (COD 9015404) in space group Pnma. That structure has a formation energy of −2.500 eV per atom and 12.4 Å³ per atom, and is listed with 20 atoms in its primitive cell. On its own mesh of k-points, that structure's gap is 3.2 eV in r²SCAN.", "No moments survive from a start with parallel spins.", "The band gap is indirect, from the zone-boundary point k = (0.5, 0.5, −0.5) to Γ. The least direct gap lies at Γ. Here k is in the reciprocal axes of the conventional cell."]}, "run_times": {"relaxation_and_ground_state": ["The learned potential PET-MAD, first guess at the structure, which DFT may not use (20 atoms): 16 s on 4 vCPUs (AMD EPYC).", "r²SCAN single point, 2 runs (20 atoms): 9 s (24 k-points) and 21 s (36 k-points, spin-polarised) on 4 vCPUs (AMD EPYC).", "r²SCAN single point (20 atoms, 150 k-points): 8 s on 16 vCPUs (AMD EPYC).", "r²SCAN relaxation (20 atoms, 36 k-points, 5 steps): 7 s on 16 vCPUs (AMD EPYC).", "r²SCAN single point with band energies (20 atoms, 36 k-points, bands at 97 k-points): 13 s on 16 vCPUs (AMD EPYC).", "r²SCAN single point with band energies (20 atoms, 36 k-points, bands at 20 k-points): 15 s on 4 vCPUs (AMD EPYC).", "r²SCAN+SOC single point with band energies (20 atoms, 24 k-points, bands at 13 k-points): 15 s on 16 vCPUs (AMD EPYC).", "Together these used 16 vCPU-minutes."]}}